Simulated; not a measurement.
{"formula": "Mn3PaSe6", "space_group": "R3", "property": "magnetic ground state among collinear orders", "method": {"name": "r²SCAN", "program": "dft", "known_error": "On compounds of Ce, Yb and the actinides in our tests, it told rightly whether a magnet has a net moment or is an antiferromagnet in 29 of 41, and gave moments to 30 of 43 that have no magnetic order. Its competing phases and elements may have used any of our builds. Put on one zero, their energies agreed within 0.13 meV per atom in nine of ten, but about one magnetic run in fifty ended in another state."}, "notes": ["The moments are spins alone, and a site's is that within a sphere whose radius is about 0.4 of its atom's shortest bond.", "A label such as Mn1 counts that element's sites, in the structure's order.", "The values with spin–orbit coupling rest on a further run, with no atom moved and the spins started along c. All the others leave it out.", "The polarisation is averaged over about 0.1 eV.", "Few compounds of Pa have been made, so a missing competing phase is likelier than usual.", "A partly filled 5f shell has several states in r²SCAN, and a calculation can end in one that is up to 0.1 eV per atom above the lowest, with another gap and another ranking of the magnetic orders.", "The moments on protactinium are the spins alone, without the orbital moment, which opposes the spin and is usually as large or larger. The real moments on protactinium, and their order, may be quite different, or they may vanish.", "Without a U, r²SCAN can turn an insulating sulfide or selenide with moments into a metal, as r²SCAN did GaV₄S₈ in our tests, though most such metals had no gap in HSE06 either.", "r²SCAN can give a metal moments that are too large, or that the real one lacks, and can choose the wrong order."], "caution": "Some of these results are doubtful; see the notes after them.", "values": {"magnetic_order": "ferromagnetic", "kind_of_order_is_decided_in_this_method": false, "net_moment_μB_per_formula_unit": 14.0, "magnetisation_T": 0.68, "site_moments_μB": {"Mn1": 4.24, "Mn2": 4.31, "Mn3": 4.22, "Pa": 0.41}, "spin_polarisation_at_fermi_level_percent": 100, "whole_band_gap_of_the_insulating_spin_eV": 1.95, "with_spin_orbit": {"sizes_of_spin_moments_μB": {"Mn": 4.26, "Pa": 0.37}, "net_spin_moment_μB_per_formula_unit": 13.98}, "without_it_on_the_same_k_points": {"sizes_of_spin_moments_μB": {"Mn": 4.26, "Pa": 0.41}, "net_spin_moment_μB_per_formula_unit": 14.0}, "list_of_orders": [{"order": "parallel spins", "energy_meV_per_magnetic_atom": 0}, {"order": "spins opposed in all of the Mn1–Mn2 pairs at 3.47 Å, all of the Mn2–Mn3 pairs at 3.89 Å, all of the Mn1–Mn2 pairs at 4.72 Å, none of the Mn1–Mn3 pairs at 4.93 Å and none at 4.97 Å (no moment on Pa)", "energy_meV_per_magnetic_atom": 4.4}, {"order": "spins opposed in none of the Mn1–Mn2 pairs at 3.47 Å, none of the Mn2–Mn3 pairs at 3.89 Å, all of the Mn1–Mn2 pairs at 4.72 Å, none of the Mn1–Mn3 pairs at 4.93 Å and all at 4.97 Å (0.1 μB on Pa)", "energy_meV_per_magnetic_atom": 15.9}]}, "structure": {"cell": {"a": 6.693, "c": 18.555}, "sites": [["Mn", "3a", 0, 0, 0], ["Mn", "3a", 0, 0, 0.187], ["Mn", "3a", 0, 0, 0.4984], ["Pa", "3a", 0, 0, 0.6842], ["Se", "9b", 0.0087, 0.6567, 0.2552], ["Se", "9b", 0.0173, 0.3655, 0.7602]], "relaxed_in": "r²SCAN", "starting_structure": "a calculated one from the Alexandria database"}, "ground_state": {"method": "r²SCAN", "program": "dft", "energy_above_hull_meV_per_atom": 66}, "notes_on_the_results": {"notes": ["By their coarse meshes of k-points, the list's energies can be several meV off.", "The magnetic order is undecided, since the lowest states are too close to rank with confidence. One of them has a net moment of 4.0 μB per formula unit, and the values are for another.", "This is the lowest state found from 32 collinear starts. The list's distances and energies, per Mn or Pa atom, are from rougher runs with fewer k-points, on the structure relaxed from parallel spins. With the two compared states relaxed and with the full k-points, the best other state lies 2.5 meV per Mn or Pa atom higher. The list leaves out further states, from +16.0 up.", "It is a half-metal, with its gap in the minority spin. r²SCAN puts the filled 5f levels of protactinium too high and the empty ones too low, which can close a gap, and then makes its magnetic order and spin polarisation unreliable."]}}